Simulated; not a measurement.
{"formula": "CaHfGeO5", "space_group": "C2/c", "property": "elastic stiffness", "method": {"name": "r²SCAN, from the stresses under small strains with the atoms relaxed, at 0 K", "program": "dft", "known_error": "In our tests of r²SCAN on semiconductors and insulators without moments, the bulk modulus was typically 6% from the measured one (167 crystals), and the shear modulus 4%, mostly too high (57)."}, "notes": ["The values leave out spin–orbit coupling.", "The remaining notes are on the crystal's structure and ground state.", "The gap in r²SCAN is typically 20 to 30% too narrow, by our tests."], "caution": "Some of these results are doubtful; see the notes after them.", "structure": {"cell": {"a": 6.829, "b": 9.104, "c": 7.44, "beta": 113.41}, "sites": [["Ca", "4e", 0, 0.3295, 0.25], ["Hf", "4a", 0, 0, 0], ["Ge", "4e", 0, 0.6788, 0.25], ["O", "4e", 0, 0.0838, 0.25], ["O", "8f", 0.1112, 0.2104, 0.6212], ["O", "8f", 0.1796, 0.4425, 0.9179]], "relaxed_in": "r²SCAN", "starting_structure": "a calculated one from the Alexandria database"}, "values": {"bulk_modulus_GPa": null, "shear_modulus_GPa": null, "young_modulus_GPa": null, "poisson_ratio": null, "elastically_stable": null, "elastic_constants_GPa": null, "density_g_per_cm3": 5.81}, "ground_state": {"method": "r²SCAN", "program": "dft", "energy_above_hull_meV_per_atom": 0, "magnetic_order": "none"}, "notes_on_the_results": {"notes": ["A strain of about 1% moves atoms by up to 0.23 Å, too far for the stresses to be taken as linear in it, so there are no reliable elastic constants. The crystal is very soft along that motion, or unstable. Atoms of the site Ca move furthest, one of them roughly along c, under the strain ε₅ = −1.5%, ε₆ = +1.5% (x along a and y in the plane of a and b).", "A linear fit to the stresses all the same gives, in GPa, C₁₁ = 149, C₁₂ = 67.2, C₁₃ = 55.1, C₂₂ = 272, C₂₃ = 78.6, C₃₃ = 195, C₄₄ = 39.7, C₅₅ = 82.5, C₆₆ = −13.7, C₁₅ = 37.6, C₂₅ = 6.0, C₃₅ = −13.1, C₄₆ = 32.4 (atoms relaxed under strains of about 1%, x along a and y in the plane of a and b). By those the crystal would be mechanically unstable, but such a fit can't show that it is. These numbers may be far off, and don't count as results."]}, "run_times": {"this_property": ["r²SCAN relaxation in a fixed cell for the elastic constants, 8 runs (16 atoms, 100 k-points): from 30 s (5 steps) to 6.4 min (10 steps) on 4 vCPUs, summing to 14 min."]}}